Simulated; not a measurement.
{"formula": "Bi2Pt2O7", "space_group": "Fd-3m", "property": "point defect", "of": {"defect": "N on O's site", "site": ["O", "48f", 0.4183, 0.125, 0.125]}, "method": {"name": "HSE06 supercell at one k-point, with the atoms held where r²SCAN left them after a search in PBEsol, and corrected for its size", "program": "VASP 6.6.1, with our DFT code for the band gap and the permittivities, and pydefect 0.10.1 for the correction"}, "notes": ["This method has missed carriers that trap themselves on low-spin Co in its oxides, so it may miss one on Pt here, and a level near a band edge may in truth be deeper.", "Only the nearest neighbours are listed, so longer bonds may be left out.", "The remaining notes are on the crystal's structure and ground state.", "The ground state's two gaps alone don't show whether spin–orbit coupling has inverted the bands.", "With spin–orbit coupling a gap in r²SCAN is usually too narrow, unless the bands are inverted, so it needn't be nearer the real one than the gap without."], "caution": "Some of these results are doubtful; see the notes after them.", "values": {"host_band_gap_eV": 2.09, "stable_charges": [0, -1], "further_charges_may_be_stable": true, "transition_levels": [{"charges": "0/-1", "above_valence_band_eV": null, "below_conduction_band_eV": null}]}, "structure": {"origin_choice": 2, "cell": {"a": 10.423}, "sites": [["Bi", "16c", 0, 0, 0], ["Pt", "16d", 0.5, 0.5, 0.5], ["O", "8a", 0.125, 0.125, 0.125], ["O", "48f", 0.4183, 0.125, 0.125]], "relaxed_in": "r²SCAN", "starting_structure": "a calculated one from the Materials Project"}, "ground_state": {"method": "r²SCAN", "program": "our DFT code", "energy_above_hull_meV_per_atom": 11, "magnetic_order": "none"}, "notes_on_the_results": {"notes": ["Charges from +1 to −1 were calculated, in a supercell of 88 atoms whose images lie 10.4 Å apart. There, at one mean-value k-point, away from Γ, VASP relaxed nine defect structures with PBEsol, and then, with r²SCAN, the best at each charge that the defect held. A relaxation stops, often at its first step in the second functional, once it is predicted to gain under 4 meV more in the first or 8 meV in the second, and that gain is counted. One that runs out of steps may have up to 50 meV left. The size correction (after Kumagai and Oba) uses a static permittivity of 34. Of two sites it is on the one that is lowest at a charge of −1, by 1.02 eV in PBEsol. Its other charges were started only there, and on another site its levels may differ.", "VASP then ran HSE06 on three of the defect's structures and on the perfect cell, with the atoms held. Those are the states that were stable in r²SCAN or might become so, and the hybrid hasn't tested any other charge. The valence-band top is the perfect cell's highest level, moved by r²SCAN's step from its k-point to the true top, and the gap of 2.1 eV is HSE06's by our DFT code. These values leave out spin–orbit coupling, which narrows the ground state's gap by 0.25 eV.", "A carrier is widely spread in the hybrid. In so small a cell its exchange with itself and the size correction then make its level too deep, so that isn't settled. In our tests such acceptors came out 0.15 to 0.35 eV deeper than measured.", "A charge of +1 isn't counted, since its last carriers are probably the band's own, which only so small a cell holds near the defect.", "As the Fermi level rises through the gap, the defect's charge seems to go from +1 to 0, then −1. (+1/0) isn't settled, and came out 0.06 eV above the valence-band top and 2.03 eV below the conduction-band bottom. (0/−1) isn't settled, and came out 0.66 eV above the valence-band top and 1.43 eV below the conduction-band bottom.", "Counting from the valence-band top, the study from r²SCAN's energies, in the same gap, has (0/−1) at 0.26 eV.", "At a charge of −1, it has 2 Pt at 2.01 Å and 2 Bi at 2.40 Å, where O had 2 Pt at 2.03 Å and 2 Bi at 2.54 Å. At a charge of 0, with one unpaired electron and 40% of the atoms' spin on one N, it has 2 Pt at 1.99 Å and 2 Bi at 2.44 Å, where O had 2 Pt at 2.03 Å and 2 Bi at 2.54 Å. At a charge of +1, it has 2 Pt at 1.98 Å and 2 Bi at 2.46 Å, where O had 2 Pt at 2.03 Å and 2 Bi at 2.54 Å.", "At a charge of +1 a carrier has a wide orbital, which in so small a cell gains up to 0.12 eV too much by exchange with itself, so it may be bound that much less.", "The remaining notes are on the crystal's structure and ground state.", "In our tests on compounds of Rh, Ir, Pd, Pt or Au with oxygen or a halogen, so narrow a gap in r²SCAN was typically 45 to 65% narrower than HSE06's, which may itself be too wide."], "on_the_method": {"known_error": "Only two deep acceptors' levels were checked, which were 0.06 and 0.13 eV deeper than measured."}}, "run_times": {"this_property": ["Our DFT code, HSE06 single point (22 atoms, 4×4×4 k-mesh): 23 s on 16 vCPUs (AMD EPYC).", "Our DFT code, r²SCAN single point with band energies (22 atoms, 4×4×4 k-mesh, bands at 4 k-points): 14 s on 4 vCPUs (Intel Xeon).", "Our DFT code, r²SCAN DFPT Γ-point phonons, permittivity and Born charges with their ground state (22 atoms, 5×5×5 k-mesh, further k-points of its own for the field's response): 86 s on 16 vCPUs (AMD EPYC).", "Our DFT code, r²SCAN DFPT Γ-point phonons with their ground state (22 atoms, 7×7×7 k-mesh): 2.9 min on 16 vCPUs (AMD EPYC).", "pydefect, finite-size charge corrections, 11 runs: 2 to 3 s each on 4 vCPUs (AMD EPYC), summing to 23 s.", "Its runs, timed or not, include those on the perfect crystal, and the semilocal search for the defect's structures."]}}